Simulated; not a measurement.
{"formula": "MgZnSe2", "space_group": "P3m1", "property": "electronic permittivity and Born charges", "method": {"name": "HSE06 perturbation theory, with the ions held, on the structure from r²SCAN+rVV10", "program": "dft", "known_error": "In our tests of HSE06 on 19 crystals without moments, the electronic permittivity was typically 2% from the measured one, and at worst 35% too low."}, "notes": ["The indices and the reflectance, at normal incidence, hold well below the gap and above the vibrations, and the polarisability is by Clausius and Mossotti's relation. A single permittivity is a mean over directions, and the single index and the reflectance follow from the mean electronic permittivity. The principal indices are listed lowest first, and the birefringence is their spread.", "Tensors have x along a and y in the plane of a and b, and a Born tensor is that of the atom at its site's listed position, with a row for each direction of the field. An element's sites are numbered in the structure's order.", "The structure's stability wasn't tested in HSE06.", "The remaining notes are on the crystal's structure and ground state.", "The gap in r²SCAN+rVV10 is typically 20 to 30% too narrow, by our tests."], "caution": "The crystal's structure or ground state is in some doubt; see the notes after the results.", "structure": {"cell": {"a": 4.086, "c": 6.706}, "sites": [["Mg", "1a", 0, 0, 0], ["Zn", "1b", "1/3", "2/3", 0.4989], ["Se", "1a", 0, 0, 0.6157], ["Se", "1b", "1/3", "2/3", 0.1341]], "relaxed_in": "r²SCAN+rVV10", "starting_structure": "a calculated one from the Open Quantum Materials Database"}, "values": {"electronic_permittivity": 5.08, "refractive_index": 2.25, "principal_refractive_indices": [2.247, 2.259, 2.259], "birefringence": 0.012, "reflectance_below_the_gap": 0.149, "electronic_polarisability_Å3_per_formula_unit": 13.3, "electronic_permittivity_tensor": [[5.1, 0, 0], [0, 5.1, 0], [0, 0, 5.05]], "born_charges_e": [{"site": "Mg", "mean": 1.91, "tensor": [[1.8, 0, 0], [0, 1.8, 0], [0, 0, 2.14]]}, {"site": "Zn", "mean": 2.06, "tensor": [[2.13, 0, 0], [0, 2.13, 0], [0, 0, 1.91]]}, {"site": "Se1", "mean": -2.07, "tensor": [[-2.16, 0, 0], [0, -2.16, 0], [0, 0, -1.89]]}, {"site": "Se2", "mean": -1.9, "tensor": [[-1.77, 0, 0], [0, -1.77, 0], [0, 0, -2.16]]}]}, "ground_state": {"method": "r²SCAN+rVV10", "program": "dft", "energy_above_hull_meV_per_atom": 33, "magnetic_order": "none"}, "notes_on_the_results": {"notes": ["The remaining notes are on the crystal's structure and ground state.", "Another structure of this formula, one from Alexandria in space group Pna2_1, lies 9 meV per atom below the crystal."]}, "run_times": {"this_property": ["HSE06 single point (4 atoms, 75 k-points): 7 s on 16 vCPUs (AMD EPYC).", "HSE06 DFPT permittivity and Born charges with their ground state (4 atoms, 75 k-points, 600-point k-mesh for the field's response in a reduced basis, 1,568-point k-mesh for the sum of the electric susceptibility, 18-point k-mesh for the exact exchange in that response): 6.4 min on 16 vCPUs (AMD EPYC).", "Together these used 1.7 vCPU-hours."]}}